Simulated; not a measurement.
{"formula": "Rb2TcI4Br2", "space_group": "C2/m", "property": "magnetocrystalline anisotropy and orbital moments", "method": {"name": "r²SCAN with spin–orbit coupling, in the projected form, by second variation", "program": "dft", "known_error": "On insulators with first-row d³ or high-spin d⁵ ions in our tests, it missed the measured anisotropy by up to 0.35 meV per magnetic atom. On eight of those in the DFT code, second variation missed by up to 0.13 meV, which was half of that crystal's measured value, and gave the wrong sign for one with a tiny anisotropy. r²SCAN has no unique form for spins that can tilt. On 60 random magnets with small cells, in the DFT code but with older PAW data and coarser k-meshes, the spin–orbit part in its multicollinear form, which we trust less, differed from the projected form's by a median of 21%, and had the other sign for 6. In the projected form, second variation came within 10% of self-consistent runs for 56 of the 58 of those that had both."}, "notes": ["With 4d and 5d ions we have set three insulators against measurements, whose sizes are uncertain by a factor of two or three. For SrRu₂O₆ and NaOsO₃ r²SCAN gave the measured easy axis, but a smaller size, by up to about five times, or fifteen with canting left out. For (NH₄)₂ReF₆, with rubidium standing in for its ammonium, it gave about twice the size that a powder's susceptibility suggests, and the other sign.", "The anisotropy is for 0 K, and includes the dipolar energy. We haven't tested the orbital moments against measurements.", "An element's sites are numbered as they come in the structure.", "The remaining notes are on the crystal's structure and ground state.", "Without a U, the gap in r²SCAN+rVV10 of a compound with moments on an open d shell can be several times too narrow.", "r²SCAN+rVV10 can choose the wrong magnetic order, or give one to a crystal that really has none."], "values": {"anisotropy_constant_MJ_per_m3": 0.74, "anisotropy_energy_meV_per_magnetic_atom": 1.5, "easy_axis": "[3 0 −1]", "hard_axis": "[0.58 0 1]", "direction_is_clear_of_the_known_error": true, "orbital_moments_μB": {"spins along [3 0 −1]": {"Tc": 0.108, "I2": -0.006, "Br": 0.008}, "spins along b": {"Tc": 0.062, "I2": -0.007, "Br": 0.002}}}, "structure": {"cell": {"a": 10.383, "b": 11.42, "c": 7.629, "beta": 133.05}, "sites": [["Rb", "4h", 0, 0.2273, 0.5], ["Tc", "2a", 0, 0, 0], ["I", "4g", 0, 0.2408, 0], ["I", "4i", 0.2822, 0, 0.4872], ["Br", "4i", 0.2077, 0, 0.9355]], "relaxed_in": "r²SCAN+rVV10", "starting_structure": "a calculated one from the Alexandria database"}, "ground_state": {"method": "r²SCAN+rVV10", "program": "dft", "energy_above_hull_meV_per_atom": 2, "magnetic_order": "antiferromagnetic"}, "notes_on_the_results": {"notes": ["In the calculated order, spins are parallel out to 7.63 Å, and opposed in all of the Tc–Tc pairs at 7.72 Å and in all at 7.98 Å. The real crystal's pattern can be another.", "Spin–orbit coupling is added to the collinear state by second variation. In r²SCAN the spin moments within atomic spheres are Tc ±2.22, Br ±0.04 μB. Without spin–orbit coupling, and on a rough k-mesh, the gap is about 1.3 eV.", "The easiest direction is [3 0 −1]. Spins along b cost 1.52 meV per magnetic atom more, and along [0.58 0 1], the hardest, 2.25. The barrier between the first two is K = 0.74 MJ/m³.", "In meV per magnetic atom, the energy along b less that along [3 0 −1] is made of +1.51 from spin–orbit coupling in second variation and +0.01 from the dipolar fields between the atoms (without a sample's shape). Half the change in each element's spin–orbit energy is Rb +0.00, Tc +0.10, I +2.59, Br −1.31. That splits what two elements cause together equally between them, and would add up to the first part if second order were exact.", "Orbital moments are means over a site's atoms, projected on orthogonalised (Löwdin) atomic orbitals, in second variation, and positive where parallel to the atom's spin.", "The dipolar part is summed over the spin density of the run without spin–orbit coupling. It leaves out each atom's field on itself, taking an atom to be all the points that lie nearest to it.", "In its projected form, r²SCAN sees the spin density only along the direction that is being tested, so a tilt of the spins away from that direction has no exchange field.", "The finest k-mesh has 144 points, with a smearing of 0.05 eV. The directions are compared by their free energies at that smearing. The PAW data and the cutoff, of 528 eV, are the defaults of the DFT code."]}, "run_times": {"this_property": ["r²SCAN single point (18 atoms, 18 k-points, spin-polarised): 11 s on 8 vCPUs (Intel Xeon).", "NumPy and SciPy, dipolar sum over the spin density: 9 s on 8 vCPUs (Intel Xeon).", "r²SCAN single point with force-theorem magnetic anisotropy, continued from the converged state, 2 runs (18 atoms, 18 k-points, spin-polarised): 44 s and 2.3 min (144-point k-mesh for the non-self-consistent bands) on 8 vCPUs (Intel Xeon).", "Together these used 27 vCPU-minutes."]}}